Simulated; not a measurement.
{"formula": "Ca6Au5Sn", "space_group": "Immm", "property": "Mössbauer parameters", "of": {"nucleus": "119Sn"}, "method": {"name": "r²SCAN", "program": "dft", "known_error": "In our tests its isomer shifts missed 27 measured ones by 0.12 mm/s on average, and its splittings were typically a quarter off, and too large for tin(II)."}, "notes": ["The parameters are for atoms at rest. Velocities are for the γ ray of 23.87 keV. The splitting has the sign of eQVzz, for the excited level's tabulated quadrupole moment Q of −132 mb (Stone, IAEA, INDC(NDS)-0833, 2021).", "The isomer shift is against CaSnO₃ or SnO₂, from the density at the nucleus by a straight line that is fitted to the measured shifts of 27 sites. How well it ranks similar crystals hasn't been tested.", "Spin–orbit coupling is left out, which can move the gradients at and beside Au and Sn. In our tests it moved some heavy elements' by next to nothing, and Bi's in Bi₂Se₃ by over half."], "values": {"sites": {"Sn": {"isomer_shift_mm_per_s": 2.07, "quadrupole_splitting_mm_per_s": 0.8, "Vzz_1e21_V_per_m2": -9.45, "asymmetry": 0.35, "Vzz_axis": "along b"}}}, "structure": {"cell": {"a": 5.074, "b": 7.469, "c": 15.368}, "sites": [["Ca", "4g", 0, 0.2399, 0], ["Ca", "8l", 0, 0.2539, 0.3306], ["Au", "2b", 0, 0.5, 0.5], ["Au", "4i", 0, 0, 0.1672], ["Au", "4j", 0.5, 0, 0.337], ["Sn", "2c", 0.5, 0.5, 0]], "relaxed_in": "r²SCAN", "starting_structure": "a calculated one from the Alexandria database"}, "ground_state": {"method": "r²SCAN", "program": "dft", "energy_above_hull_meV_per_atom": 43, "magnetic_order": "none"}, "notes_on_the_results": {"notes": ["By Löwdin's projections, Sn's valence shell holds 1.47 s and 3.47 p electrons, of which the p orbital along the axis of Vzz holds 1.21 electrons, and the two across it 1.13 each on average. These counts move charge from anions to cations, so they compare only between sites with like neighbours, and to about 0.03 electron. In our tests an imbalance of under 0.2 electron followed the gradient poorly. In a few test crystals an s electron was worth about +3.6 mm/s of shift, and a p electron −0.4."]}, "run_times": {"this_property": ["r²SCAN single point with electric field gradients, 2 runs (12 atoms): 12 s (320 k-points) and 19 s (648 k-points) on 16 vCPUs (AMD EPYC).", "r²SCAN single point (12 atoms, 320 k-points): 17 s on 16 vCPUs (AMD EPYC).", "Together these used 13 vCPU-minutes."]}}